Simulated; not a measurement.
{"formula": "Cu5Ga4", "space_group": "P-1", "property": "orbital make-up of the electronic states", "method": {"name": "r²SCAN, with Löwdin's projections of the states", "program": "our DFT code", "known_error": "In our tests on 61 crystals, our DFT code and VASP agreed within 0.05 eV on a centre and 1 point on a share nine times in ten, but another choice of orbitals often changes a share by 10 to 60% of itself, and typically moves a centre by 0.1 eV, or by 0.3 for an early metal's d and 0.7 for a metal's p."}, "notes": ["Our DFT code projects the states on free atoms' orbitals, made orthogonal by Löwdin's method, and our own script averages over energy, so counts and shares are approximate.", "A shell's centre is the mean energy of the middle 80% of its filled states, over all its element's atoms, and its marks are the means around their 10% and 90% points. Its count includes its share of the bonds, so a formally empty shell has one too.", "Energies are from the Fermi level, and states are counted down to −12 eV, or −17 for Ga 4s and Ga 4p. A shell may have gaps between its marks, so its centre is a mean and needn't be a level. Weight in a distant band can pull a mark far out, and the centre too.", "Densities of states are of both spins, and are converged to about 5%, except beside narrow peaks and in dips. Those at the Fermi level are averaged over about 0.1 eV, so beside a steep edge they take in its tail.", "The rest of the states lies in shells that aren't named, such as most elements' outer s, or in no orbital, as between the atoms. Most metals' empty p shells aren't projected on, so their neighbours' counts and shares take in part of that weight.", "The remaining notes are on the crystal's structure and ground state.", "The crystal's structure is within 0.1 Å of space group C2/m."], "structure": {"cell": {"a": 3.678, "b": 4.737, "c": 7.796, "alpha": 96.85, "beta": 103.2, "gamma": 113.6}, "sites": [["Cu", "1a", 0, 0, 0], ["Cu", "2i", 0.1136, 0.78, 0.448], ["Cu", "2i", 0.2237, 0.5576, 0.8869], ["Ga", "2i", 0.3298, 0.3282, 0.331], ["Ga", "2i", 0.4597, 0.1297, 0.7864]], "relaxed_in": "r²SCAN", "starting_structure": "a calculated one from the Alexandria database"}, "values": {"filled_shells": {"Cu 3d": {"electrons_per_atom": 9.7, "centre_eV": -3.7, "lower_mark_eV": -4.9, "upper_mark_eV": -2.6}, "Ga 4s": {"electrons_per_atom": 1.2, "centre_eV": -7.09, "lower_mark_eV": -10.9, "upper_mark_eV": -1.3}, "Ga 4p": {"electrons_per_atom": 2.6, "centre_eV": -4.53, "lower_mark_eV": -9.1, "upper_mark_eV": -0.9}}, "states_at_the_fermi_level_per_eV_per_atom": 0.28, "mean_states_per_eV_per_atom_in_ranges_from_the_fermi_level": {"−1.5 to 0 eV": 0.28, "−0.3 to 0 eV": 0.29, "0 to 0.3 eV": 0.29, "0 to 1.5 eV": 0.28}, "shares_at_the_fermi_level_percent": {"Ga 4p": 45, "Cu 3d": 20, "Ga 4s": 18, "the rest": 16}, "states_at_the_fermi_level_per_eV_per_atom_of_its_element": {"Cu 3d": 0.1, "Ga 4s": 0.11, "Ga 4p": 0.28}}, "ground_state": {"method": "r²SCAN", "program": "our DFT code", "energy_above_hull_meV_per_atom": 96, "magnetic_order": "none"}, "notes_on_the_results": {"notes": ["Within 1.5 eV of the Fermi level the density of states, per eV and atom and averaged over about 0.1 eV, is highest (0.31) at +0.55 eV. Within 1.5 eV of the Fermi level it is lowest (0.25) at −1.15 eV."]}, "run_times": {"this_property": ["Our DFT code, r²SCAN single point with density of states (9 atoms, 495 k-points, 2,736-point k-mesh for the density of states): 71 s on 16 vCPUs (AMD EPYC)."]}}